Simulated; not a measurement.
{"formula": "Cs2Li2TiO4", "space_group": "P-1", "property": "elastic stiffness", "method": {"name": "r²SCAN, from the stresses under strains of about 1% with the atoms relaxed, at 0 K", "program": "dft", "known_error": "In our tests of r²SCAN on semiconductors and insulators without moments, the bulk modulus was typically 6% from the measured one (167 crystals), and the shear modulus 4%, mostly too high (57)."}, "notes": ["The constants are the independent ones, in Voigt's notation, with x along a and y in the plane of a and b.", "The first three moduli are a polycrystal's, as Hill's means of Reuss's and Voigt's bounds, and they give the sound speeds and the Debye temperature. The hydrostatic bulk modulus is a single crystal's, in the limit of zero pressure. The minimum conductivity is Cahill's estimate of what vibrations alone would carry in the same solid fully disordered, at high temperature, and isn't the crystal's.", "An elastically stable crystal can still have unstable vibrations.", "The remaining notes are on the crystal's structure and ground state.", "In a wide-gap oxide of Ti, V, Nb, Ta, Mo or W, the gap in r²SCAN is typically 0 to 15% below the measured edge of absorption, by our tests."], "caution": "Some of these results are doubtful; see the notes after them.", "structure": {"cell": {"a": 5.795, "b": 5.903, "c": 9.387, "alpha": 83.46, "beta": 74.31, "gamma": 86.66}, "sites": [["Cs", "2i", 0.0308, 0.1474, 0.2831], ["Cs", "2i", 0.2831, 0.7262, 0.0147], ["Li", "2i", 0.1932, 0.5846, 0.4248], ["Li", "2i", 0.4299, 0.1793, 0.4402], ["Ti", "2i", 0.36, 0.3189, 0.7099], ["O", "2i", 0.13, 0.3619, 0.6047], ["O", "2i", 0.2389, 0.2047, 0.8987], ["O", "2i", 0.4038, 0.8626, 0.4021], ["O", "2i", 0.4767, 0.4265, 0.291]], "relaxed_in": "r²SCAN", "starting_structure": "a calculated one from the Materials Project"}, "values": {"bulk_modulus_GPa": 40.2, "shear_modulus_GPa": 18.9, "young_modulus_GPa": 49.1, "poisson_ratio": 0.3, "elastically_stable": true, "elastic_constants_GPa": {"C11": 92.3, "C12": 20.7, "C13": 33.0, "C22": 83.1, "C23": 30.8, "C33": 41.9, "C44": 23.5, "C55": 22.7, "C66": 18.9, "C14": -3.9, "C15": 3.3, "C16": 1.1, "C24": -3.2, "C25": -0.3, "C26": -1.5, "C34": 6.4, "C35": 4.2, "C36": -2.4, "C45": -1.6, "C46": 0.8, "C56": -5.7}, "density_g_per_cm3": 4.24, "hydrostatic_bulk_modulus_GPa": 37.6, "bulk_modulus_bounds_GPa": [37.6, 42.9], "shear_modulus_bounds_GPa": [16.0, 21.9], "universal_anisotropy_index": 2.0, "bulk_over_shear_modulus": 2.12, "young_moduli_along_x_y_z_GPa": [61.3, 56.1, 19.2], "linear_compressibilities_along_x_y_z_per_TPa": [2.66, 3.66, 20.3], "longitudinal_sound_speed_km_per_s": 3.93, "transverse_sound_speed_km_per_s": 2.11, "mean_sound_speed_km_per_s": 2.36, "debye_temperature_K": 273, "minimum_lattice_thermal_conductivity_W_per_m_K": 0.69}, "ground_state": {"method": "r²SCAN", "program": "dft", "energy_above_hull_meV_per_atom": 0, "magnetic_order": "none"}, "notes_on_the_results": {"notes": ["The crystal is so anisotropic that its polycrystal's shear modulus, and what follows from that, is only a rough guide."]}, "run_times": {"this_property": ["r²SCAN relaxation in a fixed cell for the elastic constants, 13 runs (18 atoms, 72 k-points): from 15 s (2 steps) to 25 s (5 steps) on 16 vCPUs (AMD EPYC), summing to 4.7 min."]}}